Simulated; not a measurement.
{"material": "amorphous Ti₀.₈Zr₀.₂O₂ on Si₃Ge", "family": "amorphous insulators on silicon, germanium and other cubic channels", "design": {"channel": "Si3Ge", "host": "Ti", "guest": "Zr", "share": 0.2, "nitrogen": 0}, "what": "one periodic stack of amorphous Ti₀.₈Zr₀.₂O₂ and Si₃Ge(001), with two interfaces", "formula": "Ti32Zr8Ge24O96Si64", "method": "A stack is periodic, with two abrupt interfaces on Si₃Ge(001), and has no native oxide, interlayer, hydrogen or fixed charge. The insulator has just enough extra anions to take the electrons of the faces' cut bonds. The channel is an unstrained, ordered cell of eight atoms, and not a random alloy. The insulator was melted and quenched between the faces by the learned potential PET-MAD, with every mass set to 25 u, under restraints that keep the channel whole, its back bonds free of anions, the anions apart and the film unpolarised. Then r²SCAN relaxed it for up to about eight steps at one k-point, with the channel's inner planes held, and lined up the two sides by the potentials at their atoms. The insulator's edges are medians over 6 cells of the glass alone, which PET-MAD quenched and r²SCAN relaxed. They are from PBE0 with 1/ε∞ of exact exchange, in one snapshot of PET-MAD's zero-point and 300 K vibrations. The channel's edges are HSE06's at r²SCAN's lattice, with the valence edge raised as spin–orbit coupling raises r²SCAN's. The code is our DFT code, but for the channel's lattice and spin–orbit shift and the glass's ε∞, which are VASP's.", "check_against_measurements": {"summary": "This method failed its check, against internal photoemission from one group on 12 channels and photoemission from seven groups on silicon. Between channels, a change in the insulator's conduction edge over the channel's valence edge was 0.68 eV off (root mean square), where 0.5 was allowed and predicting no change gives 0.70. A change of insulator was 0.69 eV off for electrons, against 0.64, and 0.87 for holes, against 0.92. Without silica, both were about twice as far off as predicting no change. Against internal photoemission, the conduction edges of insulators other than silica lay 0.5 eV too low on silicon, on average, and 0.5 eV too high on germanium. Barriers for holes were 0.7 eV too high on average, and Al₂O₃'s and HfO₂'s on silicon 0.9 to 2.3 eV too high. Nine of the alloy channels weren't compared, SiGe among them. The channel's gap, which the barrier for electrons subtracts, is unchecked, as are the density, the permittivity and the bonds.", "properties": {}}, "caveats": ["The potential feels no long-range field, and it sets where the ions near the interface end up, and so the interface's dipole. Melting eight pairs again in r²SCAN moved their mean barriers by up to 0.7 eV, and the standard errors leave that out.", "A stack has a gap if r²SCAN gives it over 0.3 eV at its one k-point. The others are averaged in, and the mean is unsound if they are the majority.", "By our own rule, a cell is partly crystallised if its cations' strongest Bragg peak is over half a perfect crystal's. Glassy ones have 0.15 to 0.4 of it, and some lie between.", "The hybrid's gaps of these glasses can miss those of real films by about 2 eV either way. Silica's is 9.9 eV against a measured 8.9 (Afanas'ev and Stesmans, 2000)."], "against_photoemission": "This very pair wasn't compared. In the check's TiO₂ on Si, the barrier for holes is 1.13 eV above one group's measured value. This design may miss by another amount.", "this_stack": {"electron_barrier_ev": 0.112, "hole_barrier_ev": 3.754, "r2scan_gap_at_one_k_point_ev": 0.106}, "mean_of_all_stacks": {"electron_barrier_ev": 0.273, "hole_barrier_ev": 3.592, "percent_with_a_gap": 50.0}, "partly_crystallised": false, "strongest_bragg_peak_of_the_cations": 0.279, "mean_atom_of_the_channel_faces": {"bonds_to_insulator_anions": 2.062, "bonds_to_insulator_cations": 0.0, "bonds_along_the_face": 0.0, "share_with_under_four_bonds": 0.0}, "largest_force_left_ev_angstrom": 0.101, "quench_ps": 14.4, "structure_from_learned_potential": {"lattice_angstrom": [[10.99, 0.0, 0.0], [0.0, 10.99, 0.0], [0.0, 0.0, 31.042]], "sites_fractional": [["Si", 0.0141, 0.0358, 0.4461], ["Si", 0.2327, 0.2293, 0.443], ["Si", 0.0265, 0.5287, 0.446], ["Si", 0.2435, 0.721, 0.446], ["Si", 0.5227, 0.0232, 0.4427], ["Si", 0.7262, 0.2248, 0.4366], ["Si", 0.5183, 0.5212, 0.4419], ["Si", 0.7304, 0.7235, 0.4437], ["Ge", 0.1223, 0.3754, 0.4015], ["Si", 0.3765, 0.1256, 0.3993], ["Ge", 0.1228, 0.8735, 0.4067], ["Si", 0.3769, 0.6245, 0.3973], ["Ge", 0.6177, 0.3731, 0.3977], ["Si", 0.8782, 0.1266, 0.3962], ["Ge", 0.6247, 0.8719, 0.4007], ["Si", 0.8819, 0.6289, 0.4006], ["Si", 0.0001, 0.2537, 0.3539], ["Ge", 0.2487, 0.9959, 0.3565], ["Si", 0.0019, 0.7544, 0.3561], ["Ge", 0.2502, 0.4977, 0.3543], ["Si", 0.4954, 0.2486, 0.3534], ["Ge", 0.7512, 0.997, 0.3541], ["Si", 0.4993, 0.7513, 0.3542], ["Ge", 0.7542, 0.5008, 0.3553], ["Si", 0.1236, 0.1264, 0.3098], ["Si", 0.3764, 0.3736, 0.3098], ["Si", 0.1236, 0.6264, 0.3098], ["Si", 0.3764, 0.8736, 0.3098], ["Si", 0.6236, 0.1264, 0.3098], ["Si", 0.8764, 0.3736, 0.3098], ["Si", 0.6236, 0.6264, 0.3098], ["Si", 0.8764, 0.8736, 0.3098], ["Si", 0.9986, 0.0014, 0.2665], ["Si", 0.2514, 0.2486, 0.2665], ["Si", 0.9986, 0.5014, 0.2665], ["Si", 0.2514, 0.7486, 0.2665], ["Si", 0.4986, 0.0014, 0.2665], ["Si", 0.7514, 0.2486, 0.2665], ["Si", 0.4986, 0.5014, 0.2665], ["Si", 0.7514, 0.7486, 0.2665], ["Ge", 0.1236, 0.3736, 0.2223], ["Si", 0.3764, 0.1264, 0.2223], ["Ge", 0.1236, 0.8736, 0.2223], ["Si", 0.3764, 0.6264, 0.2223], ["Ge", 0.6236, 0.3736, 0.2223], ["Si", 0.8764, 0.1264, 0.2223], ["Ge", 0.6236, 0.8736, 0.2223], ["Si", 0.8764, 0.6264, 0.2223], ["Si", 0.9986, 0.2486, 0.177], ["Ge", 0.2514, 0.0014, 0.177], ["Si", 0.9986, 0.7486, 0.177], ["Ge", 0.2514, 0.5014, 0.177], ["Si", 0.4986, 0.2486, 0.177], ["Ge", 0.7514, 0.0014, 0.177], ["Si", 0.4986, 0.7486, 0.177], ["Ge", 0.7514, 0.5014, 0.177], ["Si", 0.1236, 0.1264, 0.1328], ["Si", 0.3764, 0.3736, 0.1328], ["Si", 0.1236, 0.6264, 0.1328], ["Si", 0.3764, 0.8736, 0.1328], ["Si", 0.6236, 0.1264, 0.1328], ["Si", 0.8764, 0.3736, 0.1328], ["Si", 0.6236, 0.6264, 0.1328], ["Si", 0.8764, 0.8736, 0.1328], ["Si", 0.002, 0.0035, 0.0895], ["Si", 0.2485, 0.2467, 0.0878], ["Si", 0.9943, 0.5078, 0.0898], ["Si", 0.2485, 0.749, 0.0898], ["Si", 0.496, 0.0025, 0.0886], ["Si", 0.7472, 0.2514, 0.0888], ["Si", 0.5056, 0.4959, 0.0895], ["Si", 0.7421, 0.7524, 0.0878], ["Ge", 0.1131, 0.3775, 0.0463], ["Si", 0.3833, 0.1295, 0.0431], ["Ge", 0.1212, 0.872, 0.0445], ["Si", 0.3794, 0.6234, 0.0495], ["Ge", 0.6146, 0.3626, 0.0408], ["Si", 0.8846, 0.1382, 0.0472], ["Ge", 0.6112, 0.8748, 0.0405], ["Si", 0.8693, 0.6296, 0.0451], ["Si", 0.9794, 0.2789, 0.9982], ["Ge", 0.2689, 0.9777, 0.9979], ["Si", 0.9668, 0.7777, 0.0028], ["Ge", 0.2676, 0.4818, 0.0045], ["Si", 0.4765, 0.2902, 0.9826], ["Ge", 0.768, 0.0018, 0.0052], ["Si", 0.4647, 0.7549, 0.9982], ["Ge", 0.765, 0.4829, 0.9989], ["O", 0.9724, 0.9712, 0.7134], ["O", 0.5698, 0.9343, 0.9116], ["O", 0.9173, 0.7748, 0.5718], ["Ti", 0.8216, 0.8688, 0.695], ["Ti", 0.6825, 0.0181, 0.6102], ["O", 0.7386, 0.0858, 0.9574], ["O", 0.417, 0.6776, 0.6645], ["O", 0.2642, 0.3191, 0.7971], ["O", 0.5663, 0.8057, 0.8353], ["O", 0.6399, 0.5109, 0.8565], ["O", 0.5482, 0.7739, 0.5515], ["Ti", 0.4609, 0.1555, 0.6055], ["O", 0.7688, 0.7658, 0.4915], ["O", 0.2909, 0.2863, 0.4861], ["Zr", 0.7806, 0.2135, 0.6694], ["Ti", 0.0198, 0.1168, 0.7499], ["Zr", 0.8945, 0.1379, 0.8457], ["O", 0.1153, 0.2882, 0.6329], ["Zr", 0.917, 0.0789, 0.5517], ["O", 0.7515, 0.3674, 0.6399], ["O", 0.7152, 0.546, 0.9495], ["O", 0.9232, 0.2373, 0.7113], ["O", 0.8171, 0.8247, 0.7507], ["O", 0.2435, 0.5096, 0.6474], ["Zr", 0.3791, 0.3785, 0.531], ["O", 0.466, 0.2411, 0.5571], ["Ti", 0.6679, 0.4713, 0.6039], ["O", 0.8352, 0.2986, 0.8654], ["O", 0.9183, 0.4668, 0.7999], ["O", 0.3056, 0.0886, 0.6149], ["Zr", 0.5633, 0.5333, 0.916], ["O", 0.7838, 0.2905, 0.4784], ["O", 0.2323, 0.4361, 0.562], ["O", 0.2868, 0.6295, 0.7339], ["Zr", 0.7359, 0.7889, 0.5538], ["Ti", 0.3027, 0.6956, 0.9247], ["O", 0.7773, 0.8143, 0.8243], ["Ti", 0.4291, 0.2424, 0.851], ["O", 0.3976, 0.4043, 0.7242], ["O", 0.8315, 0.1153, 0.6148], ["O", 0.2382, 0.8638, 0.71], ["Ti", 0.4225, 0.8487, 0.5245], ["O", 0.7316, 0.0089, 0.6841], ["O", 0.1722, 0.7085, 0.8905], ["Ti", 0.1499, 0.1525, 0.9166], ["O", 0.3798, 0.1139, 0.8176], ["O", 0.9619, 0.4809, 0.4898], ["Zr", 0.5892, 0.7267, 0.6462], ["O", 0.6015, 0.5375, 0.6688], ["O", 0.0769, 0.3897, 0.8736], ["O", 0.1767, 0.1889, 0.7175], ["O", 0.7552, 0.9765, 0.5543], ["O", 0.1411, 0.8125, 0.6249], ["O", 0.1305, 0.0301, 0.654], ["O", 0.6288, 0.1231, 0.4538], ["Ti", 0.0023, 0.7166, 0.6139], ["O", 0.6362, 0.4234, 0.7448], ["O", 0.1286, 0.1287, 0.4556], ["O", 0.2616, 0.2307, 0.8815], ["Ti", 0.1997, 0.9617, 0.5976], ["Ti", 0.1414, 0.4425, 0.6099], ["O", 0.3377, 0.3393, 0.9893], ["Ti", 0.097, 0.892, 0.6819], ["O", 0.4726, 0.9682, 0.4876], ["Ti", 0.2622, 0.4887, 0.7594], ["O", 0.0558, 0.7573, 0.7782], ["O", 0.0031, 0.8096, 0.8524], ["O", 0.628, 0.6176, 0.4509], ["Ti", 0.5881, 0.4891, 0.8027], ["O", 0.9417, 0.2572, 0.546], ["Ti", 0.5672, 0.0306, 0.7141], ["O", 0.0174, 0.5543, 0.6063], ["O", 0.502, 0.8929, 0.6856], ["O", 0.7527, 0.0344, 0.8684], ["O", 0.1542, 0.0594, 0.781], ["O", 0.3474, 0.8326, 0.9749], ["O", 0.0787, 0.0176, 0.5667], ["O", 0.7401, 0.4357, 0.5529], ["Ti", 0.6535, 0.8018, 0.7802], ["O", 0.4282, 0.1382, 0.7338], ["O", 0.0161, 0.7195, 0.9583], ["O", 0.3707, 0.2799, 0.6493], ["Ti", 0.52, 0.29, 0.7434], ["Zr", 0.4134, 0.4666, 0.6591], ["Ti", 0.3743, 0.7685, 0.7137], ["Ti", 0.6956, 0.8798, 0.8755], ["O", 0.8002, 0.7976, 0.9093], ["O", 0.4766, 0.7689, 0.7618], ["O", 0.3068, 0.889, 0.5624], ["O", 0.4412, 0.5594, 0.7994], ["O", 0.4962, 0.67, 0.9572], ["O", 0.4141, 0.6595, 0.8815], ["O", 0.8799, 0.376, 0.9807], ["Ti", 0.2828, 0.155, 0.7727], ["O", 0.6191, 0.9613, 0.7614], ["O", 0.9134, 0.5816, 0.885], ["O", 0.5295, 0.0126, 0.5857], ["O", 0.2192, 0.0289, 0.9466], ["O", 0.4928, 0.1547, 0.962], ["O", 0.6022, 0.1566, 0.6399], ["Ti", 0.712, 0.5545, 0.7184], ["O", 0.4673, 0.4792, 0.4883], ["O", 0.328, 0.7565, 0.4871], ["O", 0.8604, 0.4922, 0.7157], ["O", 0.1381, 0.6209, 0.4597], ["Ti", 0.9503, 0.7281, 0.9034], ["Ti", 0.2204, 0.1917, 0.6597], ["Ti", 0.4268, 0.7181, 0.8229], ["O", 0.9477, 0.7831, 0.6669], ["O", 0.6988, 0.6388, 0.6001], ["Ti", 0.925, 0.4347, 0.8572], ["O", 0.9749, 0.2378, 0.7891], ["O", 0.1989, 0.5486, 0.8165], ["O", 0.709, 0.857, 0.6235], ["Ti", 0.6046, 0.0904, 0.923], ["O", 0.5289, 0.3836, 0.9462], ["O", 0.1131, 0.4404, 0.7394], ["Ti", 0.9601, 0.3885, 0.7498], ["Ti", 0.1439, 0.7148, 0.8268], ["O", 0.6748, 0.6262, 0.7734], ["O", 0.5238, 0.316, 0.8017], ["O", 0.2833, 0.796, 0.8185], ["Ti", 0.8607, 0.3758, 0.519], ["O", 0.94, 0.0201, 0.4904], ["O", 0.5571, 0.1961, 0.8797], ["O", 0.8774, 0.889, 0.99], ["O", 0.0605, 0.2268, 0.959], ["O", 0.9235, 0.0172, 0.7937], ["Ti", 0.2309, 0.3959, 0.8506], ["O", 0.0324, 0.0954, 0.8813], ["O", 0.4984, 0.4562, 0.5989], ["Ti", 0.9289, 0.8508, 0.798], ["O", 0.7052, 0.728, 0.6953], ["O", 0.6459, 0.2005, 0.7193], ["O", 0.3859, 0.4115, 0.8685], ["O", 0.2615, 0.5621, 0.9538]]}, "structure_after_r2scan": {"lattice_angstrom": [[10.99, 0.0, 0.0], [0.0, 10.99, 0.0], [0.0, 0.0, 31.042]], "sites_fractional": [["Si", 0.0154, 0.0308, 0.4433], ["Si", 0.2301, 0.2246, 0.4388], ["Si", 0.0242, 0.5253, 0.4437], ["Si", 0.2376, 0.7191, 0.4433], ["Si", 0.5194, 0.0255, 0.4398], ["Si", 0.7232, 0.2251, 0.4375], ["Si", 0.5184, 0.5266, 0.4403], ["Si", 0.7349, 0.7209, 0.4436], ["Ge", 0.1212, 0.3743, 0.3998], ["Si", 0.3766, 0.1261, 0.3965], ["Ge", 0.1207, 0.8711, 0.4047], ["Si", 0.3766, 0.627, 0.3964], ["Ge", 0.6168, 0.3739, 0.3982], ["Si", 0.8762, 0.128, 0.3971], ["Ge", 0.6262, 0.8708, 0.4016], ["Si", 0.881, 0.627, 0.3995], ["Si", 0.9981, 0.2519, 0.3533], ["Ge", 0.2478, 0.9951, 0.3551], ["Si", 0.0004, 0.752, 0.3548], ["Ge", 0.2508, 0.4983, 0.3536], ["Si", 0.4966, 0.2501, 0.3524], ["Ge", 0.7511, 0.9978, 0.3541], ["Si", 0.5005, 0.7524, 0.3538], ["Ge", 0.753, 0.5, 0.3546], ["Si", 0.1236, 0.1264, 0.3098], ["Si", 0.3764, 0.3736, 0.3098], ["Si", 0.1236, 0.6264, 0.3098], ["Si", 0.3764, 0.8736, 0.3098], ["Si", 0.6236, 0.1264, 0.3098], ["Si", 0.8764, 0.3736, 0.3098], ["Si", 0.6236, 0.6264, 0.3098], ["Si", 0.8764, 0.8736, 0.3098], ["Si", 0.9986, 0.0014, 0.2665], ["Si", 0.2514, 0.2486, 0.2665], ["Si", 0.9986, 0.5014, 0.2665], ["Si", 0.2514, 0.7486, 0.2665], ["Si", 0.4986, 0.0014, 0.2665], ["Si", 0.7514, 0.2486, 0.2665], ["Si", 0.4986, 0.5014, 0.2665], ["Si", 0.7514, 0.7486, 0.2665], ["Ge", 0.1236, 0.3736, 0.2223], ["Si", 0.3764, 0.1264, 0.2223], ["Ge", 0.1236, 0.8736, 0.2223], ["Si", 0.3764, 0.6264, 0.2223], ["Ge", 0.6236, 0.3736, 0.2223], ["Si", 0.8764, 0.1264, 0.2223], ["Ge", 0.6236, 0.8736, 0.2223], ["Si", 0.8764, 0.6264, 0.2223], ["Si", 0.9986, 0.2486, 0.177], ["Ge", 0.2514, 0.0014, 0.177], ["Si", 0.9986, 0.7486, 0.177], ["Ge", 0.2514, 0.5014, 0.177], ["Si", 0.4986, 0.2486, 0.177], ["Ge", 0.7514, 0.0014, 0.177], ["Si", 0.4986, 0.7486, 0.177], ["Ge", 0.7514, 0.5014, 0.177], ["Si", 0.1236, 0.1264, 0.1328], ["Si", 0.3764, 0.3736, 0.1328], ["Si", 0.1236, 0.6264, 0.1328], ["Si", 0.3764, 0.8736, 0.1328], ["Si", 0.6236, 0.1264, 0.1328], ["Si", 0.8764, 0.3736, 0.1328], ["Si", 0.6236, 0.6264, 0.1328], ["Si", 0.8764, 0.8736, 0.1328], ["Si", 0.0047, 0.0018, 0.0902], ["Si", 0.251, 0.2448, 0.0883], ["Si", 0.9966, 0.5058, 0.0904], ["Si", 0.251, 0.7471, 0.0905], ["Si", 0.4975, 0.0013, 0.0886], ["Si", 0.7495, 0.2505, 0.0893], ["Si", 0.5083, 0.4939, 0.09], ["Si", 0.7446, 0.7501, 0.0881], ["Ge", 0.118, 0.3775, 0.047], ["Si", 0.389, 0.1329, 0.0431], ["Ge", 0.1268, 0.8723, 0.0454], ["Si", 0.3822, 0.6215, 0.0504], ["Ge", 0.6201, 0.3637, 0.041], ["Si", 0.8894, 0.1377, 0.0483], ["Ge", 0.6163, 0.8744, 0.0407], ["Si", 0.8739, 0.6285, 0.0458], ["Si", 0.9842, 0.2781, 0.9998], ["Ge", 0.2762, 0.9777, 0.0004], ["Si", 0.9741, 0.7765, 0.0054], ["Ge", 0.274, 0.4794, 0.0055], ["Si", 0.4778, 0.2803, 0.9878], ["Ge", 0.7766, 0.9986, 0.0076], ["Si", 0.472, 0.7513, 0.0005], ["Ge", 0.7716, 0.4823, 0.0003], ["O", 0.0044, 0.9715, 0.717], ["O", 0.588, 0.9321, 0.9137], ["O", 0.9196, 0.7906, 0.5774], ["Ti", 0.8578, 0.8743, 0.7025], ["Ti", 0.6839, 0.03, 0.5997], ["O", 0.7515, 0.0862, 0.9597], ["O", 0.4438, 0.6786, 0.6697], ["O", 0.289, 0.3201, 0.8009], ["O", 0.5881, 0.7998, 0.8398], ["O", 0.6574, 0.5097, 0.8587], ["O", 0.5592, 0.7797, 0.5363], ["Ti", 0.4748, 0.181, 0.6048], ["O", 0.7862, 0.7566, 0.4912], ["O", 0.2831, 0.2794, 0.4836], ["Zr", 0.8035, 0.205, 0.6685], ["Ti", 0.0471, 0.1199, 0.7521], ["Zr", 0.9123, 0.1393, 0.8478], ["O", 0.134, 0.2987, 0.6355], ["Zr", 0.9335, 0.071, 0.5497], ["O", 0.7756, 0.3649, 0.6436], ["O", 0.7218, 0.5432, 0.9502], ["O", 0.9463, 0.2339, 0.7122], ["O", 0.839, 0.8266, 0.7568], ["O", 0.2681, 0.5186, 0.6483], ["Zr", 0.3625, 0.3842, 0.5246], ["O", 0.4632, 0.2759, 0.5588], ["Ti", 0.6923, 0.4756, 0.6091], ["O", 0.8554, 0.3037, 0.8644], ["O", 0.9462, 0.468, 0.8], ["O", 0.3245, 0.1041, 0.6141], ["Zr", 0.5687, 0.5231, 0.9188], ["O", 0.7723, 0.2901, 0.4813], ["O", 0.232, 0.4501, 0.5622], ["O", 0.3115, 0.6281, 0.737], ["Zr", 0.7378, 0.7878, 0.5516], ["Ti", 0.317, 0.6945, 0.9285], ["O", 0.7989, 0.8115, 0.8292], ["Ti", 0.456, 0.2434, 0.8542], ["O", 0.4278, 0.4048, 0.7283], ["O", 0.8444, 0.1075, 0.613], ["O", 0.2618, 0.8647, 0.7121], ["Ti", 0.421, 0.85, 0.5184], ["O", 0.7577, 0.0002, 0.6891], ["O", 0.1858, 0.7112, 0.8935], ["Ti", 0.1651, 0.1569, 0.9198], ["O", 0.4044, 0.1152, 0.8208], ["O", 0.9619, 0.474, 0.488], ["Zr", 0.6144, 0.7351, 0.6529], ["O", 0.6303, 0.5418, 0.6754], ["O", 0.0984, 0.3881, 0.8756], ["O", 0.2026, 0.1899, 0.7198], ["O", 0.7662, 0.977, 0.5488], ["O", 0.1621, 0.8215, 0.6241], ["O", 0.1568, 0.0353, 0.655], ["O", 0.6252, 0.1229, 0.4537], ["Ti", 0.0194, 0.7297, 0.6149], ["O", 0.6725, 0.4194, 0.7492], ["O", 0.1295, 0.1231, 0.4528], ["O", 0.2835, 0.2333, 0.8844], ["Ti", 0.2229, 0.9713, 0.5971], ["Ti", 0.1579, 0.4549, 0.6132], ["O", 0.338, 0.3375, 0.9882], ["Ti", 0.1259, 0.8951, 0.682], ["O", 0.4543, 0.9774, 0.4836], ["Ti", 0.2872, 0.4898, 0.7647], ["O", 0.0717, 0.7534, 0.7836], ["O", 0.0257, 0.8202, 0.8573], ["O", 0.6303, 0.6177, 0.4524], ["Ti", 0.6118, 0.4891, 0.8053], ["O", 0.9489, 0.2489, 0.543], ["Ti", 0.5945, 0.0285, 0.7185], ["O", 0.0325, 0.5663, 0.611], ["O", 0.5253, 0.891, 0.6919], ["O", 0.7772, 0.0306, 0.8707], ["O", 0.1812, 0.063, 0.7844], ["O", 0.3548, 0.8294, 0.9767], ["O", 0.1007, 0.0216, 0.5658], ["O", 0.7595, 0.4398, 0.5573], ["Ti", 0.6752, 0.8012, 0.7856], ["O", 0.4579, 0.1394, 0.7379], ["O", 0.0312, 0.7188, 0.9614], ["O", 0.3888, 0.2864, 0.654], ["Ti", 0.5505, 0.2908, 0.7456], ["Zr", 0.4358, 0.4753, 0.6646], ["Ti", 0.3975, 0.7689, 0.7186], ["Ti", 0.7168, 0.8782, 0.8801], ["O", 0.8218, 0.7963, 0.9136], ["O", 0.4991, 0.7696, 0.7662], ["O", 0.3327, 0.8925, 0.5652], ["O", 0.4626, 0.5581, 0.8017], ["O", 0.5002, 0.6654, 0.9588], ["O", 0.4258, 0.6565, 0.8835], ["O", 0.8838, 0.3728, 0.9814], ["Ti", 0.3093, 0.1574, 0.7757], ["O", 0.6413, 0.9626, 0.7669], ["O", 0.938, 0.5845, 0.8844], ["O", 0.539, 0.0539, 0.5737], ["O", 0.2291, 0.0301, 0.9482], ["O", 0.5002, 0.1512, 0.9609], ["O", 0.6199, 0.1562, 0.6383], ["Ti", 0.7426, 0.555, 0.7213], ["O", 0.4589, 0.487, 0.4862], ["O", 0.315, 0.758, 0.4861], ["O", 0.8914, 0.4936, 0.7162], ["O", 0.1355, 0.6171, 0.4583], ["Ti", 0.9717, 0.729, 0.9065], ["Ti", 0.2406, 0.2003, 0.6612], ["Ti", 0.4456, 0.7147, 0.8268], ["O", 0.9777, 0.7895, 0.6696], ["O", 0.7052, 0.6477, 0.6019], ["Ti", 0.9491, 0.4367, 0.8575], ["O", 0.9998, 0.2402, 0.7903], ["O", 0.2229, 0.5484, 0.82], ["O", 0.6718, 0.8719, 0.6148], ["Ti", 0.6183, 0.09, 0.9262], ["O", 0.5348, 0.3783, 0.951], ["O", 0.1421, 0.4379, 0.742], ["Ti", 0.9865, 0.388, 0.7502], ["Ti", 0.1645, 0.7144, 0.8314], ["O", 0.6968, 0.6284, 0.7751], ["O", 0.5483, 0.3156, 0.8041], ["O", 0.3028, 0.7948, 0.8205], ["Ti", 0.8646, 0.3709, 0.5188], ["O", 0.9506, 0.0096, 0.4894], ["O", 0.5865, 0.1978, 0.8809], ["O", 0.8858, 0.8873, 0.9911], ["O", 0.0689, 0.2287, 0.9604], ["O", 0.9491, 0.0202, 0.7962], ["Ti", 0.2549, 0.3908, 0.8555], ["O", 0.0525, 0.1009, 0.8825], ["O", 0.5286, 0.4538, 0.6091], ["Ti", 0.9517, 0.8535, 0.804], ["O", 0.7485, 0.7313, 0.6948], ["O", 0.6715, 0.1974, 0.7191], ["O", 0.4139, 0.4112, 0.8717], ["O", 0.2691, 0.5589, 0.9535]]}, "definitions": "The barrier for holes is the channel's valence edge less the insulator's, and that for electrons is the insulator's conduction edge less the channel's. By our own rule, the glass's valence edge passes over one filled level for every 20 anions, which in oxides usually puts it 0.2 to 0.7 eV under the highest, and with nitrogen can put it further. Its conduction edge passes over up to as many empty levels that are spread over fewer than ten atoms.", "run_times": ["r²SCAN and HSE06 on the channel's crystal in our DFT code (8 atoms): 120 s on 16 vCPUs (Intel Xeon).", "melt, quench and vibrations of the glass with PET-MAD, 6 runs (105 atoms): 916 to 2,461 s each on 4 vCPUs (AMD EPYC, Intel Xeon).", "r²SCAN relaxation of the glass in our DFT code, 6 runs (105 atoms): 199 to 940 s each on 16 vCPUs (AMD EPYC, Intel Xeon).", "levels of the glass in our DFT code, once with HSE06 and twice with dielectric-dependent PBE0, 6 runs (105 atoms): 274 to 733 s each on 16 vCPUs (AMD EPYC, Intel Xeon).", "melt and quench of the insulator on the channel with PET-MAD, 10 runs (224 atoms): 690 to 1,051 s each on 16 vCPUs (AMD EPYC, Intel Xeon).", "r²SCAN relaxation of the stack in our DFT code, 10 runs (224 atoms): 220 to 467 s each on 16 vCPUs (AMD EPYC, Intel Xeon)."]}